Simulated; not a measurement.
{"formula": "K4Mn3F12", "space_group": "I4_1/amd", "property": "dielectric response", "method": {"name": "r²SCAN+U (U = 1.7 eV on Mn) finite displacements for the vibrations and the Born charges, by forces and Berry phases, and HSE06 perturbation theory for the electronic permittivity, at 0 K, in its magnetic order", "program": "dft", "known_error": "In our tests of this method on magnetic insulators in which HSE06 gave a value, most of them with a U, the electronic permittivity was typically 5% from the measured one (12 crystals, whose mean errors reached 10%), and the static one typically 7% (15, many measured at room temperature, whose mean errors reached 21%)."}, "notes": ["Perturbation theory here doesn't take r²SCAN with spin, so the electronic permittivity is HSE06's, on the same structure.", "The indices and the reflectance, at normal incidence, hold well below the gap and above the vibrations, and the polarisability is by Clausius and Mossotti's relation. A single permittivity is a mean over directions, and the single index and the reflectance follow from the mean electronic permittivity. The principal indices are listed lowest first, and the birefringence is their spread.", "Tensors have x along a and y in the plane of a and b, and a Born tensor is that of the atom at its site's listed position, with a row for each direction of the field. An element's sites are numbered in the structure's order.", "The listed frequencies are harmonic, at Γ and transverse, with each degenerate set given once, and a negative one is imaginary. Stability away from Γ wasn't calculated.", "The remaining notes are on the crystal's structure and ground state.", "In our tests on five chlorides and bromides, the gap in r²SCAN with a U was up to 1.5 eV too narrow. We have tested no fluoride, whose gap may be several eV too narrow.", "r²SCAN+U can choose the wrong magnetic order, or give one to a crystal that really has none."], "structure": {"origin_choice": 2, "cell": {"a": 8.356, "c": 16.31}, "sites": [["K", "16f", 0.2756, 0, 0], ["Mn", "4a", 0, 0.75, 0.125], ["Mn", "8e", 0, 0.25, 0.1205], ["F", "8e", 0, 0.25, 0.0035], ["F", "8e", 0, 0.25, 0.2346], ["F", "16h", 0, 0.0025, 0.8789], ["F", "16h", 0, 0.0299, 0.6305]], "relaxed_in": "r²SCAN+U (U = 1.7 eV on Mn)", "starting_structure": "a measured one from the Crystallography Open Database"}, "values": {"static_permittivity": null, "electronic_permittivity": 2.2, "ionic_permittivity": null, "refractive_index": 1.48, "principal_refractive_indices": [1.461, 1.461, 1.525], "birefringence": 0.064, "reflectance_below_the_gap": 0.038, "electronic_polarisability_Å3_per_formula_unit": 19.4, "static_permittivity_tensor": null, "electronic_permittivity_tensor": [[2.14, 0, 0], [0, 2.14, 0], [0, 0, 2.33]], "born_charges_e": [{"site": "K", "mean": 1.18, "tensor": [[1.18, 0, 0], [0, 1.18, -0.1], [0, -0.19, 1.19]]}, {"site": "Mn1", "mean": 2.28, "tensor": [[2.39, 0, 0], [0, 2.39, 0], [0, 0, 2.06]]}, {"site": "Mn2", "mean": 2.88, "tensor": [[2.8, 0, 0], [0, 2.83, 0], [0, 0, 3.01]]}, {"site": "F1", "mean": -1.0, "tensor": [[-0.61, 0, 0], [0, -0.73, 0], [0, 0, -1.66]]}, {"site": "F2", "mean": -1.1, "tensor": [[-0.74, 0, 0], [0, -0.87, 0], [0, 0, -1.7]]}, {"site": "F3", "mean": -1.16, "tensor": [[-0.78, 0, 0], [0, -1.88, 0.03], [0, 0.25, -0.81]]}, {"site": "F4", "mean": -0.98, "tensor": [[-0.82, 0, 0], [0, -1.41, 0], [0, -0.44, -0.71]]}], "infrared_active_frequencies_cm-1": [54, 75, 92, 95, 104, 112, 121, 123, 154, 166, 167, 194, 217, 225, 261, 278, 297, 317, 360, 418, 419, 531, 556, 612], "permittivity_that_each_adds": null, "other_optical_frequencies_cm-1": [-40, -39, -39, 67, 68, 76, 80, 87, 88, 91, 100, 101, 103, 104, 105, 106, 109, 114, 116, 118, 119, 123, 130, 136, 158, 162, 162, 164, 175, 191, 191, 207, 219, 226, 230, 246, 258, 288, 288, 289, 314, 326, 354, 357, 418, 424, 440, 443, 457, 529, 530, 532, 568, 575, 576, 613], "highest_polar_longitudinal_frequency_cm-1": 643}, "ground_state": {"method": "r²SCAN+U", "program": "dft", "energy_above_hull_meV_per_atom": 0, "magnetic_order": "antiferromagnetic"}, "notes_on_the_results": {"notes": ["The static permittivity is too unsure to count as a result. A vibration at Γ is imaginary, at 40i cm⁻¹, so in r²SCAN+U the crystal would distort, unless zero-point motion or heat holds it. The ions' response holds only at a minimum. Moving the atoms along the vibration at 40i cm⁻¹ would lower the space group to I4_1/a. As calculated, the static permittivity would be 8.28 in the plane of a and b and 8.24 along c, with a mean of 8.27.", "The lowest optical vibration's kinetic energy is 99% F, and the highest one's 56% F and 43% Mn.", "By site, the lowest vibration's kinetic energy is 65% F3 and 34% F4.", "The structure's symmetry forbids piezoelectricity.", "For comparison, the crystal was relaxed again and calculated wholly in PBEsol, with a U of 3.9 eV on Mn. Its volume there is 0.9% larger. Its gap on the k-mesh is then 1.75 eV. That gives a mean electronic permittivity of 2.43 and no firm static one, with the lowest vibration at 57i cm⁻¹. That relaxation, and any run in PBEsol with phonons or Berry phases, count in this record's times, but not in its values."]}, "run_times": {"this_property": ["r²SCAN+U finite-difference Γ-point phonons with their ground state (38 atoms, 32 k-points, spin-polarised): 25 min on 16 vCPUs (Intel Xeon).", "r²SCAN+U single point with Berry-phase polarisation, 23 runs (38 atoms, 4×4×4 k-mesh, spin-polarised): 48 s to 3.1 min each on 16 vCPUs (Intel Xeon), summing to 39 min.", "HSE06 single point (38 atoms, 16 k-points, spin-polarised): 10 min on 16 vCPUs (Intel Xeon).", "HSE06 DFPT permittivity and Born charges with their ground state (38 atoms, 16 k-points, further k-points of its own for the field's response, spin-polarised): 17 min on 32 vCPUs (Intel Xeon).", "PBEsol+U single point, 2 runs (38 atoms, 16 k-points, spin-polarised): 30 to 51 s each on 4 vCPUs (Intel Xeon).", "PBEsol+U single point (38 atoms, 75 k-points, spin-polarised): 47 s on 16 vCPUs (Intel Xeon).", "PBEsol+U search for the lowest filling of the orbitals (38 atoms, 9 k-points, spin-polarised, light settings): 59 s on 4 vCPUs (Intel Xeon).", "PBEsol+U relaxation (38 atoms, 16 k-points, spin-polarised, 8 steps): 20 s on 16 vCPUs (Intel Xeon).", "PBEsol+U single point with band energies, 3 runs (38 atoms, 75 k-points, spin-polarised): from 44 s (bands at 10 k-points) to 2.1 min (bands at 34 k-points) on 16 vCPUs (Intel Xeon), summing to 4.2 min.", "PBEsol+U DFPT Γ-point phonons, permittivity and Born charges with their ground state (38 atoms, 32 k-points, further k-points of its own for the field's response, spin-polarised): 14 min on 16 vCPUs (Intel Xeon).", "Together these used 34 vCPU-hours."]}}